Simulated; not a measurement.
{"formula": "PdAg2Al6", "space_group": "Immm", "property": "Bader charges", "method": {"name": "r²SCAN, with Bader's analysis of the density", "program": "our DFT code", "known_error": "In our tests on over 100 crystals, our DFT code's and VASP's mean charges of an element differed by 0.01 e in the median, and by about 0.3 e at most, in perchlorates, where our DFT code's match a calculation with all the electrons."}, "notes": ["Sites are numbered by element in the order of the structure's list, and are given only where an element's atoms differ by 0.05 e or more.", "A Bader charge is not an oxidation state: in a salt it's usually smaller, and in an alloy it also counts how the atoms share the space.", "Our own script averages the atoms' charges, and gives any maximum of the density on a bond between two like atoms of a non-metal or metalloid to those atoms.", "Electrons between the atoms, as in an electride, count as an atom's unless the density has a maximum there."], "values": {"mean_charges_e": {"Pd": -3.6, "Ag": -2.74, "Al": 1.51}, "charges_of_unlike_sites_e": {"Al1": 1.56, "Al2": 1.49}, "mean_basin_volumes_Å3": {"Pd": 35.0, "Ag": 32.6, "Al": 10.3}}, "structure": {"cell": {"a": 4.235, "b": 6.024, "c": 12.706}, "sites": [["Pd", "2a", 0, 0, 0], ["Ag", "4i", 0, 0, 0.3339], ["Al", "4h", 0, 0.2617, 0.5], ["Al", "8l", 0, 0.2444, 0.1628]], "relaxed_in": "r²SCAN", "starting_structure": "a calculated one from the Alexandria database"}, "ground_state": {"method": "r²SCAN", "program": "our DFT code", "energy_above_hull_meV_per_atom": 15, "magnetic_order": "none"}, "run_times": {"this_property": ["Our DFT code, r²SCAN single point with Bader charges (9 atoms, 540 k-points): 22 s on 4 vCPUs (AMD EPYC)."]}}